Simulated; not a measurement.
{"formula": "FeAsSe", "space_group": "Pmn2_1", "property": "electric field gradients and quadrupole couplings", "method": {"name": "r²SCAN", "program": "dft", "known_error": "In our tests on 74 crystals, none a known magnet or with a U, 83 quadrupole couplings lay typically 10% from the measured ones, but small ones can be far off, and in four salts with nearly degenerate d orbitals Fe's Mössbauer splittings were mostly 1.6 to 3 times too large."}, "notes": ["The gradients are for atoms at rest. Vzz is the tensor's principal value of largest size. A coupling is the size of eQVzz/h, for the isotope's tabulated quadrupole moment Q (Stone, IAEA, INDC(NDS)-0833, 2021).", "The gradients are those of the magnetic state, whose order, uneven filling of the orbitals or slight distortion can give a site a gradient or an asymmetry that the structure's symmetry forbids. Where it makes a site's atoms differ, the largest is given. An NQR line leaves out the hyperfine field of that order, which would split it.", "The remaining notes are on the crystal's structure and ground state.", "r²SCAN can give a metal moments that are too large, or that the real one lacks, and can choose the wrong order."], "caution": "Some of these results are doubtful; see the notes after them.", "structure": {"cell": {"a": 3.348, "b": 5.88, "c": 4.956}, "sites": [["Fe", "2a", 0, 0.2501, 0], ["As", "2a", 0, 0.6103, 0.2014], ["Se", "2a", 0, 0.8791, 0.8116]], "relaxed_in": "r²SCAN", "starting_structure": "a calculated one from the Open Quantum Materials Database"}, "values": {"sites": {"Fe": {"Vzz_1e21_V_per_m2": -8.86, "asymmetry": 0.55}, "As": {"Vzz_1e21_V_per_m2": 23.0, "asymmetry": 0.65, "Vzz_axis": "towards a neighbouring Se", "isotope": "75As", "quadrupole_coupling_size_MHz": 173, "highest_NQR_line_MHz": 92.4}, "Se": {"Vzz_1e21_V_per_m2": 13.3, "asymmetry": 0.03}}}, "ground_state": {"method": "r²SCAN", "program": "dft", "energy_above_hull_meV_per_atom": 50, "magnetic_order": "antiferromagnetic"}, "notes_on_the_results": {"notes": ["By Löwdin's projections, As's p orbital along the axis of Vzz holds 0.93 electrons, and the two across it 1.25 each on average. These counts move charge from anions to cations, so they compare only between sites with like neighbours, and to about 0.03 electron. In our tests such counts followed large changes of a gradient, but not always those of about 10%.", "At Fe and Se, a coarser mesh of k-points may change the gradient by up to a quarter, or by 0.04 × 10²¹ V/m² where it is small."]}, "run_times": {"this_property": ["r²SCAN single point with electric field gradients, 2 runs (6 atoms, spin-polarised): 2.9 min (1,872 k-points) and 5.1 min (3,960 k-points) on 16 vCPUs (Intel Xeon).", "r²SCAN single point (6 atoms, 840 k-points, spin-polarised): 65 s on 16 vCPUs (Intel Xeon).", "Together these used 2.4 vCPU-hours."]}}